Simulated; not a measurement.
{"formula": "NaHg2GaCl4", "space_group": "P1", "property": "relaxed structure and formation energy", "method": {"name": "r²SCAN+rVV10", "program": "our DFT code"}, "notes": ["The values with spin–orbit coupling rest on a further run, with no atom moved. All the others leave it out. In our tests on six compounds, our DFT code and VASP differed by 0.01 eV per atom on average in the coupling's effect on the formation energy.", "The hull is built from a list of measured and predicted phases of these elements, in the same method. Most of those were relaxed by a learned potential and then loosely by DFT, which in a few left the potential's cell as it was.", "A label such as Hg1 counts that element's sites, in the structure's order.", "The formation energy is relative to bcc Na, solid Hg, α-Ga and Cl₂ molecules.", "Our list of phases has no other structure of this formula, so none was compared.", "The gap of a halide in r²SCAN+rVV10 is typically 25 to 35% too narrow, by our tests.", "With spin–orbit coupling a gap in r²SCAN+rVV10 is usually too narrow, so it needn't be nearer the real one than the gap without."], "structure": {"cell": {"a": 6.21, "b": 6.556, "c": 6.572, "alpha": 69.78, "beta": 79.59, "gamma": 62.24}, "sites": [["Na", "1a", 0, 0, 0], ["Hg", "1a", 0.617, 0.4826, 0.715], ["Hg", "1a", 1.0063, 0.6944, 0.7173], ["Ga", "1a", 0.3124, 0.2135, 0.3537], ["Cl", "1a", 0.3469, 0.089, 0.7071], ["Cl", "1a", 0.3368, 0.5572, 0.2354], ["Cl", "1a", 0.607, 0.9367, 0.2238], ["Cl", "1a", 0.9669, 0.2632, 0.263]], "relaxed_in": "r²SCAN+rVV10", "before_relaxation": {"source": "a calculated one from the Alexandria database", "space_group": "P1", "cell": {"a": 6.636, "b": 6.873, "c": 7.007, "alpha": 69.17, "beta": 76.91, "gamma": 62.16}, "sites": [["Na", "1a", 0, 0, 0], ["Hg", "1a", 0.618, 0.4707, 0.6948], ["Hg", "1a", 0.955, 0.7332, 0.7115], ["Ga", "1a", 0.2952, 0.2287, 0.3251], ["Cl", "1a", 0.3032, 0.1125, 0.6622], ["Cl", "1a", 0.3181, 0.5618, 0.2129], ["Cl", "1a", 0.5883, 0.9678, 0.1984], ["Cl", "1a", 0.9782, 0.2671, 0.2347]]}}, "values": {"formation_energy_eV_per_atom": -1.165, "energy_above_hull_meV_per_atom": 102, "cohesive_energy_eV_per_atom": 2.53, "band_gap_eV": 2.68, "gap_is_direct": false, "least_direct_gap_eV": 2.89, "density_g_per_cm3": 4.75, "volume_Å3_per_atom": 27.77, "magnetic_order": "none", "formation_energy_with_spin_orbit_eV_per_atom": -1.145, "band_gap_with_spin_orbit_eV": 2.54, "least_direct_gap_with_spin_orbit_eV": 2.82, "dimensions_of_bonding": 3, "is_polar": true, "nearest_neighbours_Å": {"Ga–Cl": 2.18, "Na–Cl": 2.74, "Na–Hg": 3.11}, "neighbours": {"Na": "4 Cl (1 at 2.74, 1 at 2.75 and 2 at 2.76 Å) and 2 Hg at 3.11 and 3.15 Å [NaCl₄, with angles of 88 to 169°]", "Hg1 and Hg2": "1 Na at 3.11 to 3.15 Å and 2 Hg at 3.31 to 3.38 Å", "Ga": "4 Cl (2 at 2.18 and 2 at 2.19 Å) [GaCl₄ tetrahedron]", "Cl1, Cl2, Cl3 and Cl4": "1 Ga at 2.18 to 2.19 Å and 1 Na at 2.74 to 2.76 Å"}, "lowest_mixture_of_other_formulas": [{"formula": "NaGaCl4", "space_group": "P2_12_12_1", "share_of_atoms": 0.75, "formation_energy_eV_per_atom": -1.69, "structure_is_from": "the Materials Project"}, {"formula": "Hg", "share_of_atoms": 0.25}], "energy_above_that_mixture_meV_per_atom": 102}, "notes_on_the_results": {"notes": ["DFT reaches this structure both by itself and after a learned potential has taken the relaxation's first steps. No distortion of lower symmetry was looked for, except any that an order of spins or orbitals brings, so the crystal may be unstable against one.", "Through its 4 Cl, Na shares corners with 4 Ga. Through its 4 Cl, Ga shares corners with 4 Na. That count leaves out Hg.", "No moments survive from a start with parallel spins.", "The band gap is indirect, from a point near k = (0.01, 0.08, −0.19) to a point near k = (0.25, 0.62, 0.07). The least direct gap lies at the zone-boundary point k = (0, 0, 0.5). Here k is in the reciprocal axes of the conventional cell."], "on_the_method": {"known_error": "On compounds with a large volume per atom in our tests, it missed measured formation enthalpies by 0.06 eV per atom and volumes by 1.7% on average. Its competing phases and elements may have used any of our builds. Put on one zero, their energies agreed within 0.13 meV per atom in nine of ten, but about one magnetic run in fifty ended in another state."}}, "run_times": {"relaxation_and_ground_state": ["The learned potential PET-MAD, first guess at the structure, which DFT may not use (8 atoms): 20 s on 4 vCPUs (Intel Xeon).", "Our DFT code, r²SCAN+rVV10 single point, 2 runs (8 atoms): 13 s (36 k-points) and 37 s (48 k-points, spin-polarised) on 4 vCPUs (Intel Xeon).", "Our DFT code, r²SCAN+rVV10 single point, 2 runs (8 atoms): 13 s (48 k-points, spin-polarised) and 14 s (210 k-points) on 16 vCPUs (Intel Xeon).", "Our DFT code, r²SCAN+rVV10 relaxation, 4 runs (8 atoms): from 5 s (36 k-points, 2 steps) to 23 s (48 k-points, 8 steps) on 16 vCPUs (Intel Xeon), summing to 43 s.", "Our DFT code, r²SCAN+rVV10 single point with band energies (8 atoms, 48 k-points, bands at 197 k-points): 10 s on 16 vCPUs (Intel Xeon).", "Our DFT code, r²SCAN+rVV10 single point with band energies, 2 runs (8 atoms, 48 k-points): 18 s (bands at 15 k-points) and 23 s (bands at 31 k-points) on 4 vCPUs (Intel Xeon).", "Our DFT code, r²SCAN+rVV10+SOC single point with band energies, 2 runs (8 atoms, 36 k-points): 10 s (with a search for the band edges over many further k-points) and 16 s (bands at 13 k-points) on 16 vCPUs.", "Together these used 36 vCPU-minutes."]}}